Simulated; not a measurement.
{"formula": "Mg3RhCu2", "space_group": "P4/mmm", "property": "orbital make-up of the electronic states", "method": {"name": "r²SCAN, with Löwdin's projections of the states", "program": "our DFT code", "known_error": "In our tests on 61 crystals, our DFT code and VASP agreed within 0.05 eV on a centre and 1 point on a share nine times in ten, but another choice of orbitals often changes a share by 10 to 60% of itself, and typically moves a centre by 0.1 eV, or by 0.3 for an early metal's d and 0.7 for a metal's p."}, "notes": ["Our DFT code projects the states on free atoms' orbitals, made orthogonal by Löwdin's method, and our own script averages over energy, so counts and shares are approximate.", "A shell's centre is the mean energy of the middle 80% of its filled states, over all its element's atoms, and its marks are the means around their 10% and 90% points. Its count includes its share of the bonds, so a formally empty shell has one too.", "Energies are from the Fermi level, and states are counted down to −12 eV. A shell may have gaps between its marks, so its centre is a mean and needn't be a level. Weight in a distant band can pull a mark far out, and the centre too.", "Densities of states are of both spins, and are converged to about 5%, except beside narrow peaks and in dips. Those at the Fermi level are averaged over about 0.1 eV, so beside a steep edge they take in its tail."], "caution": "Some of these results are doubtful; see the notes after them.", "values": {"filled_shells": {"Rh 4d": {"electrons_per_atom": 8.9, "centre_eV": -2.05, "lower_mark_eV": -3.6, "upper_mark_eV": -1.0}, "Cu 3d": {"electrons_per_atom": 9.9, "centre_eV": -3.13, "lower_mark_eV": -3.8, "upper_mark_eV": -2.5}}, "states_at_the_fermi_level_per_eV_per_atom": 0.31, "mean_states_per_eV_per_atom_in_ranges_from_the_fermi_level": {"−1.5 to 0 eV": 0.6, "−0.3 to 0 eV": 0.32, "0 to 0.3 eV": 0.32, "0 to 1.5 eV": 0.29}, "shares_at_the_fermi_level_percent": {"Rh 4d": 19, "Cu 3d": 7, "the rest": 74}, "states_at_the_fermi_level_per_eV_per_atom_of_its_element": {"Rh 4d": 0.36, "Cu 3d": 0.063}}, "structure": {"cell": {"a": 3.123, "c": 9.272}, "sites": [["Mg", "1a", 0, 0, 0], ["Mg", "2g", 0, 0, 0.3401], ["Rh", "1d", 0.5, 0.5, 0.5], ["Cu", "2h", 0.5, 0.5, 0.1707]], "relaxed_in": "r²SCAN", "starting_structure": "a calculated one from the Alexandria database"}, "ground_state": {"method": "r²SCAN", "program": "our DFT code", "energy_above_hull_meV_per_atom": 58, "magnetic_order": "none"}, "notes_on_the_results": {"notes": ["Within 1.5 eV of the Fermi level the density of states, per eV and atom and averaged over about 0.1 eV, is highest (1.12) at −1.20 eV. Within 1.5 eV of the Fermi level it is lowest (0.26) at the upper end of that range.", "The rest of the states lies in shells that aren't named, such as most elements' outer s, or in no orbital, as between the atoms. At the Fermi level it is so large that the named shells are a poor description. Most metals' empty p shells aren't projected on, so their neighbours' counts and shares take in part of that weight."]}, "run_times": {"this_property": ["Our DFT code, r²SCAN single point with density of states (6 atoms, 484 k-points, 3,087-point k-mesh for the density of states): 21 s on 4 vCPUs (AMD EPYC)."]}}